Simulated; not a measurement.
{"formula": "YPSe2S2", "space_group": "P-1", "property": "Bader charges", "method": {"name": "r²SCAN+rVV10, with Bader's analysis of the density", "program": "our DFT code", "known_error": "In our tests on over 100 crystals, our DFT code's and VASP's mean charges of an element differed by 0.01 e in the median, and by about 0.3 e at most, in perchlorates, where our DFT code's match a calculation with all the electrons."}, "notes": ["Sites are numbered by element in the order of the structure's list, and are given only where an element's atoms differ by 0.05 e or more.", "A Bader charge is not an oxidation state: in a salt it's usually smaller, and in an alloy it also counts how the atoms share the space.", "Our own script averages the atoms' charges, and gives any maximum of the density on a bond between two like atoms of a non-metal or metalloid to those atoms.", "The remaining notes are on the crystal's structure and ground state.", "The gap in r²SCAN+rVV10 is typically 20 to 30% too narrow, by our tests."], "caution": "The crystal's structure or ground state is in some doubt; see the notes after the results.", "structure": {"cell": {"a": 6.618, "b": 6.681, "c": 7.143, "alpha": 84.85, "beta": 87.4, "gamma": 80.59}, "sites": [["Y", "2i", 0.2093, 0.2022, 0.0671], ["P", "2i", 0.3084, 0.7645, 0.8028], ["Se", "2i", 0.0817, 0.0425, 0.7331], ["Se", "2i", 0.4243, 0.2683, 0.3844], ["S", "2i", 0.1301, 0.54, 0.7879], ["S", "2i", 0.3939, 0.7759, 0.0759]], "relaxed_in": "r²SCAN+rVV10", "starting_structure": "a calculated one from the Open Quantum Materials Database"}, "values": {"mean_charges_e": {"Y": 2.0, "P": 0.98, "Se": -0.57, "S": -0.92}, "charges_of_unlike_sites_e": {"Se1": -0.64, "Se2": -0.5}, "mean_basin_volumes_Å3": {"Y": 15.0, "P": 12.5, "Se": 34.1, "S": 29.3}}, "ground_state": {"method": "r²SCAN+rVV10", "program": "our DFT code", "energy_above_hull_meV_per_atom": 18, "magnetic_order": "none"}, "notes_on_the_results": {"notes": ["The remaining notes are on the crystal's structure and ground state.", "Another structure of this formula, one from OQMD in space group P-1 too but with its atoms arranged differently, lies 13 meV per atom below the crystal."]}, "run_times": {"this_property": ["Our DFT code, r²SCAN+rVV10 single point with Bader charges (12 atoms, 140 k-points): 17 s on 16 vCPUs (Intel Xeon)."]}}